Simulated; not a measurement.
{"film": "amorphous In–Ga–Zn oxide (In:Ga:Zn = 1:2:1)", "defect": "one added H", "method": "Plane-wave PAW DFT in VASP 6.6.1, with the potentials In_d, Ga_d_GW, Zn, O and H, at 450 eV, in a periodic amorphous cell of about 72 metal atoms, made self-consistent at the one k-point (¼, ¼, ¼). Each run begins with a rough one in PBEsol, which in a charged cell gives a BRMIX warning, as it starts from neutral atoms. Every run is a single point at a structure that r²SCAN relaxed in our DFT code, in a cell that a learned potential had quenched. A defect's structure is a minimum from a search about one site. It needn't be the lowest there, nor its charge the stable one. The cell has one defect for about 100 O, and a uniform background cancels any charge. Its O are matched to the perfect film's by the least movement, which also names any vacant site, and a distance from the defect is from the nearest of that site and its H. r²SCAN and LAK are meta-GGAs, and HSE06 is a screened hybrid. A quadrupole coupling, as NMR sees it, is C_Q = eQV_zz/h, where V_zz is the largest principal value in size of the electric field gradient at the nucleus, with the atoms at rest and no spin. η is that tensor's asymmetry, from 0 to 1, and near 1 the sign of C_Q means little. Q is 2.85783 for ²H, −25.58 for ¹⁷O, 772 for ¹¹⁵In, 107 for ⁷¹Ga and 122 for ⁶⁷Zn, in mb (Pyykkö, Mol. Phys. 116, 1328, 2018), the last good to 8%. The cores are frozen, so their polarisation is left out. The atoms described are any H, any hydroxyl's O, the nearest metal to any H on metal and, where electrons are trapped, the nearby metal or pair of metals whose spheres gain most s electrons in r²SCAN. Beside an H, those must also match the metals that hold the electrons in our DFT code. If that leaves no O or no metal, the most changed one is added, which is that within 4 Å whose 1s level the defect moves most, up or down. In, Ga and Zn count as bonded to O within 2.65, 2.35 and 2.5 Å, and to H within 2.45, 2.2 and 2.25, and H to O within 1.3.", "film's_making": "The film is modelled by 8 cubic, periodic and stoichiometric cells of 171 atoms, with no surface and no hydrogen of their own. A learned potential cooled each from a melt, at 10 K/ps from 1,900 to 700 K, at no pressure. r²SCAN relaxed the cells to zero pressure, though a cube keeps a shear stress of about 1 GPa, and aged them: it put a vacancy (neutral, and +2) or a proton at each O, or a hydride beside each metal atom, relaxed, undid that and relaxed again, and kept any form that was over 0.04 eV lower with no O–O or metal–metal bond. A wider search can still find lower ones. A sputtered or ALD film isn't made so, and its structure may differ.", "known_errors": "Against PySCF's r²SCAN with all electrons in 11 small molecules, the gradients at In, Ga and Zn were on average 10 to 12% too small with the usual potentials, and 2 to 4% with semicore ones, which free the next s and p shells. With either they were about 4% too small at O, and 3% too large at H. In four cells of amorphous InGaZnO₄, semicore potentials raised In's by 10%, Ga's by 9% and Zn's by 4%. No value here is corrected for that. In five defects' cells with the usual potentials, a cutoff of 600 eV or four k-points moved an element's in r²SCAN by under 1% on average. No larger cell was tried, and no second code has repeated a film.", "lab_check": "Against seven measured couplings of Zn, Ga and O in crystalline oxides and hydroxides, r²SCAN's median miss was 20%, which misses our bar of 15%, LAK's 20% and HSE06's 18%. r²SCAN's were 20 to 26% too small at three Ga, 43% at the one Zn, and up to 17% too large at three O. With semicore potentials, which we tried afterwards, its median miss was 18%. We found none at In or H, or in a film.", "series": "Quadrupole couplings: added H atoms in amorphous In–Ga–Zn oxide (In:Ga:Zn = 1:2:1)", "cell": {"name": "cell 8, site 122", "atoms_with_no_defect": "In18 Ga36 Zn18 O99", "side_Å": 12.93, "film's_density_g/cm³": 5.66}, "charge": "−1", "hydrogen_is": "a hydroxyl", "atoms_within_4_Å_of_the_defect_or_described_below,_by_their_numbers_in_this_cell,_xyz_in_Å": "H 171: 0.00 0.00 0.00; O 122: 0.30 -0.15 -0.92; O 156: 0.03 0.77 1.98; O 150: -2.23 0.45 0.48; Ga 29: 1.59 1.19 -1.28; Ga 34: -0.62 -1.83 -1.45; O 111: -1.22 -2.43 0.41; O 95: 1.53 2.29 0.22; In 16: -1.31 2.26 1.09; Ga 26: 1.72 1.42 1.86; Ga 32: -2.43 -1.25 1.15; O 151: -2.44 -1.28 -1.68; O 106: 0.75 -3.02 -1.06; In 12: -3.00 0.75 -1.38; O 161: -1.81 2.32 -2.25; O 118: 1.20 2.33 -2.64; O 116: 3.35 0.54 1.56; Zn 58: -0.89 0.79 3.67; O 159: 3.42 0.96 -1.52; O 102: -0.78 -2.05 -3.34", "about_this_form": ["In r²SCAN this form's highest filled level lies over the conduction edge or within 0.3 eV of it, so in a larger cell the band may take its electrons.", "Its H is bonded as at charge +1, and metals nearby trap the two further electrons. Except in Ga-rich films with no In, such forms nearly always lie over their site's form at +1 in HSE06, even with the Fermi level at the conduction edge.", "The film doesn't go back once this defect is undone, so its changes include a lasting rearrangement."], "nuclei": [{"nucleus": "²H of atom 171", "is": "a hydroxyl's H", "neighbours_(and_how_many_O_each_metal_has)": "nearest O at 0.980 and 2.12 Å; its O has Ga at 1.89 Å (4 O), Ga at 1.99 Å (5 O)", "C_Q_MHz": {"r²SCAN": 0.25, "LAK": 0.25, "HSE06": 0.251}, "η": {"r²SCAN": 0.14, "LAK": 0.15, "HSE06": 0.14}}, {"nucleus": "¹⁷O of atom 122", "is": "a hydroxyl's O", "neighbours_(and_how_many_O_each_metal_has)": "Ga at 1.89 Å (4 O), Ga at 1.99 Å (5 O); H at 0.980 Å", "from_the_defect_Å": 0.98, "in_the_perfect_film": "Ga at 1.83 Å (5 O), Ga at 1.89 Å (5 O), In at 2.24 Å (6 O)", "moved_from_there_Å": 0.27, "in_the_perfect_film_in_r²SCAN": {"C_Q_MHz": 5.4, "η": 0.87}, "C_Q_MHz": {"r²SCAN": 8.15, "LAK": 7.87, "HSE06": 8.31}, "η": {"r²SCAN": 0.4, "LAK": 0.49, "HSE06": 0.37}}, {"nucleus": "¹¹⁵In of atom 16", "is": "a metal with a share of the trapped electrons", "neighbours": "O at 2.13, 2.19 and 2.25 Å; nearest metal Ga at 2.88 Å", "from_the_defect_Å": 2.83, "in_the_perfect_film": "O at 2.09, 2.10, 2.14, 2.17, 2.24 and 2.52 Å; nearest metal Ga at 2.91 Å", "moved_from_there_Å": 1.28, "s_electrons_gained_in_r²SCAN": 0.29, "in_the_perfect_film_in_r²SCAN": {"C_Q_MHz": 203, "η": 0.5}, "C_Q_MHz": {"r²SCAN": -361, "LAK": -378, "HSE06": -387}, "η": {"r²SCAN": 0.18, "LAK": 0.17, "HSE06": 0.17}}], "other_atoms_within_4_Å": {"columns": "the atom (and its neighbours), its distance from the defect in Å, C_Q in MHz in the perfect film in r²SCAN, the same here in r²SCAN, LAK and HSE06, and η here in r²SCAN", "rows": ["O 156 (InGaZn) 2.12 3.24 -3.17 -2.99 -3.32 0.26", "O 150 (In2Ga) 2.33 4.79 4.83 -4.53 5.00 0.96", "Ga 29 (4 O, was 5 O) 2.36 -20.5 10.3 10.3 10.5 0.22", "Ga 34 (5 O) 2.41 -10.4 26.0 26.3 26.8 0.76", "O 111 (Ga3) 2.76 5.89 5.45 5.05 5.66 0.90", "O 95 (Ga2Zn, was InGa2Zn) 2.76 2.26 5.08 4.88 5.29 0.35", "Ga 26 (4 O) 2.90 23.1 21.4 21.4 22.0 0.61", "Ga 32 (4 O) 2.96 -14.3 13.8 13.9 14.5 0.93", "O 151 (InGa2Zn) 3.22 -2.07 2.15 2.16 2.12 0.76", "O 106 (Ga3) 3.28 5.71 5.50 5.07 5.67 0.72", "In 12 (5 O) 3.38 -291 -297 -295 -313 0.59", "O 161 (InGa2, was In2Ga2) 3.71 -4.02 4.99 4.70 5.22 0.59", "O 118 (Ga2Zn) 3.72 5.55 5.80 5.48 5.98 0.51", "O 116 (Ga2Zn) 3.73 5.27 5.26 4.83 5.47 0.13", "Zn 58 (4 O) 3.86 30.4 -19.3 -19.7 -20.0 0.67", "O 159 (Ga2Zn) 3.86 4.15 4.90 4.52 5.08 0.31", "O 102 (InGa2) 3.99 5.34 5.14 4.82 5.33 0.34"]}, "run_times": ["r²SCAN ground state, with core levels and field gradients, in VASP, 2 runs (171 to 172 atoms): 720 to 730 s each on 16 vCPUs (AMD EPYC, Intel Xeon).", "LAK ground state, with core levels and field gradients, in VASP (172 atoms): 1,061 s on 16 vCPUs (AMD EPYC).", "HSE06 ground state, with core levels and field gradients, in VASP (172 atoms): 3,052 s on 16 vCPUs (Intel Xeon)."]}